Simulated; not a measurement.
{"formula": "Sr3Al2HfO9", "space_group": "P-3m1", "property": "magnetic moments under pressure", "method": {"name": "r²SCAN, from cells of slightly less and more volume with the shape and atoms relaxed, at 0 K", "program": "dft", "known_error": "In our tests of r²SCAN on three strongly magnetic metals, the net moment's fall with pressure was within 12% of the measured one in two of them, but three times too small in YFe₂, and in 29 crystals whose d ln m/d ln V was 1 or more, another meta-GGA found no magnetic order in half, and typically differed by a factor of two in the rest."}, "notes": ["The values leave out spin–orbit coupling.", "The remaining notes are on the crystal's structure and ground state.", "r²SCAN can give a metal moments that are too large, or that the real one lacks, and can choose the wrong order."], "caution": "The crystal's structure or ground state is in some doubt; see the notes after the results.", "values": {"log_moment_slope_with_log_volume": 0.22, "hydrostatic_bulk_modulus_GPa": 164}, "structure": {"cell": {"a": 5.522, "c": 6.77}, "sites": [["Sr", "1a", 0, 0, 0], ["Sr", "2d", "1/3", "2/3", 0.3246], ["Al", "2d", "1/3", "2/3", 0.8375], ["Hf", "1b", 0, 0, 0.5], ["O", "3e", 0.5, 0, 0], ["O", "6i", 0.1733, 0.8267, 0.6784]], "relaxed_in": "r²SCAN", "starting_structure": "a calculated one from the Alexandria database"}, "ground_state": {"method": "r²SCAN", "program": "dft", "energy_above_hull_meV_per_atom": 84, "magnetic_order": "ferromagnetic"}, "notes_on_the_results": {"notes": ["With 2% less and more volume (steps of 0.02 in ln V), and the shape and atoms relaxed, in the same magnetic order, the pressure changes by +3.41 and −3.14 GPa, which is a bulk modulus of 164 GPa. Each 1% of volume changes a by 0.32% and c by 0.35%.", "The integral of the spin density's size, which is 0.16 μB per atom, changes by −0.45% when squeezed and by +0.43% when stretched, so d ln m/d ln V is 0.22. The net moment changes by −0.002 and +0.001 μB per formula unit.", "The remaining notes are on the crystal's structure and ground state.", "The ground state's Fermi level lies about 0.6 eV below a gap of about 5.2 eV, with 2 holes between them for every 15 atoms. The crystal's carriers and moments are those of holes in its anions' p bands. A functional without exact exchange spreads such holes too far, and so can a hybrid on the same symmetric structure. A real crystal would probably trap them, on single anions or in bonds between two, and not be a magnetic metal."]}, "run_times": {"this_property": ["r²SCAN relaxation in a fixed cell, 5 runs (15 atoms, 486 k-points, spin-polarised): from 20 s (3 steps) to 31 s (4 steps) on 16 vCPUs (AMD EPYC), summing to 2.1 min."]}}